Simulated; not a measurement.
{"formula": "Sc7BBr12", "space_group": "R-3", "property": "electric field gradients and quadrupole couplings", "method": {"name": "r²SCAN+rVV10", "program": "dft", "known_error": "In our tests on 74 crystals, none a known magnet or with a U, 83 quadrupole couplings lay typically 10% from the measured ones, but small ones can be far off, and in four salts with nearly degenerate d orbitals Fe's Mössbauer splittings were mostly 1.6 to 3 times too large."}, "notes": ["The gradients are for atoms at rest. Vzz is the tensor's principal value of largest size. A coupling is the size of eQVzz/h, for the isotope's tabulated quadrupole moment Q (Stone, IAEA, INDC(NDS)-0833, 2021). A site's number counts its element's sites in the structure's order.", "The gradients are those of the magnetic state, whose order, uneven filling of the orbitals or slight distortion can give a site a gradient or an asymmetry that the structure's symmetry forbids. Where it makes a site's atoms differ, the largest is given. An NQR line leaves out the hyperfine field of that order, which would split it.", "The remaining notes are on the crystal's structure and ground state.", "Without a U, the gap in r²SCAN+rVV10 of a compound with moments on an open d shell can be several times too narrow.", "r²SCAN+rVV10 can choose the wrong magnetic order, or give one to a crystal that really has none."], "caution": "Some of these results are doubtful; see the notes after them.", "values": {"sites": {"Sc1": {"Vzz_1e21_V_per_m2": -3.23, "asymmetry": 0.08, "isotope": "45Sc", "quadrupole_coupling_size_MHz": 17.2, "highest_NQR_line_MHz": 3.68}, "Sc2": {"Vzz_1e21_V_per_m2": -3.25, "asymmetry": 0.41, "isotope": "45Sc", "quadrupole_coupling_size_MHz": 17.3, "highest_NQR_line_MHz": 3.64}, "B": {"Vzz_1e21_V_per_m2": 0.01, "asymmetry": 0.06, "isotope": "11B", "quadrupole_coupling_size_MHz": 0.0097, "highest_NQR_line_MHz": 0.0049}, "Br1": {"Vzz_1e21_V_per_m2": -14.6, "asymmetry": 0.9, "Vzz_axis": "at 89° to its shortest bond (to Sc)", "isotope": "79Br", "quadrupole_coupling_size_MHz": 109, "highest_NQR_line_MHz": 61.6}, "Br2": {"Vzz_1e21_V_per_m2": -2.62, "asymmetry": 0.53, "Vzz_axis": "at right angles to c", "isotope": "79Br", "quadrupole_coupling_size_MHz": 19.5, "highest_NQR_line_MHz": 10.2}}}, "structure": {"cell": {"a": 13.68, "c": 9.289}, "sites": [["Sc", "3a", 0, 0, 0], ["Sc", "18f", 0.044, 0.1572, 0.3558], ["B", "3b", 0, 0, 0.5], ["Br", "18f", 0.0229, 0.5867, 0.1628], ["Br", "18f", 0.052, 0.1824, 0.8352]], "relaxed_in": "r²SCAN+rVV10", "starting_structure": "a guess, made by putting other elements into another crystal's structure, and relaxing or resizing it with learned potentials"}, "ground_state": {"method": "r²SCAN+rVV10", "program": "dft", "energy_above_hull_meV_per_atom": 0, "magnetic_order": "antiferromagnetic"}, "notes_on_the_results": {"notes": ["By Löwdin's projections, Br1's p orbital along the axis of Vzz holds 1.90 electrons, and the two across it 1.78 each on average; Br2's p orbital along the axis of Vzz holds 1.81 electrons, and the two across it 1.79 each on average. These counts move charge from anions to cations, so they compare only between sites with like neighbours, and to about 0.03 electron. In our tests an imbalance of under 0.2 electron followed the gradient poorly.", "Where the asymmetry is near 1, Vzz's sign and axis say little."]}, "run_times": {"this_property": ["r²SCAN+rVV10 single point with electric field gradients (40 atoms, 108 k-points, spin-polarised): 7.8 min on 16 vCPUs (Intel Xeon).", "r²SCAN+rVV10 single point (40 atoms, 108 k-points, spin-polarised): 8.6 min on 16 vCPUs (Intel Xeon).", "Together these used 4.4 vCPU-hours."]}}